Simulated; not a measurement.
{"formula": "Y5Ga2Sb", "space_group": "I4/mcm", "property": "Mössbauer parameters", "of": {"nucleus": "121Sb"}, "method": {"name": "r²SCAN", "program": "dft", "known_error": "In our tests its isomer shifts missed 16 measured ones by 0.5 mm/s on average, and its quadrupole couplings missed 83 measured ones of various elements, three of them Sb's, by 10% in the median."}, "notes": ["The parameters are for atoms at rest. Velocities are for the γ ray of 37.13 keV. The coupling is eQVzz, for the ground level's tabulated quadrupole moment Q of −543 mb (Stone, IAEA, INDC(NDS)-0833, 2021).", "The isomer shift is against InSb, from the density at the nucleus by a straight line that is fitted to the measured shifts of 16 sites. In our tests that line put InSb itself at +0.47 mm/s, and not at zero. How well it ranks similar crystals hasn't been tested.", "Spin–orbit coupling is left out, which can move the gradients at and beside Sb. In our tests it moved some heavy elements' by next to nothing, and Bi's in Bi₂Se₃ by over half."], "values": {"sites": {"Sb": {"isomer_shift_mm_per_s": 1.69, "quadrupole_coupling_mm_per_s": 2.45, "Vzz_1e21_V_per_m2": -5.6, "asymmetry": 0, "Vzz_axis": "along c (towards a neighbouring Y)"}}}, "structure": {"cell": {"a": 8.081, "c": 12.99}, "sites": [["Y", "4c", 0, 0, 0], ["Y", "16l", 0.155, 0.655, 0.1422], ["Ga", "8h", 0.353, 0.853, 0], ["Sb", "4a", 0, 0, 0.25]], "relaxed_in": "r²SCAN", "starting_structure": "a calculated one from the Alexandria database"}, "ground_state": {"method": "r²SCAN", "program": "dft", "energy_above_hull_meV_per_atom": 11, "magnetic_order": "none"}, "notes_on_the_results": {"notes": ["By Löwdin's projections, Sb's valence shell holds 1.52 s and 3.94 p electrons, of which the p orbital along the axis of Vzz holds 1.33 electrons, and the two across it 1.30 each on average. These counts move charge from anions to cations, so they compare only between sites with like neighbours, and to about 0.03 electron. In our tests an imbalance of under 0.2 electron followed the gradient poorly. In a few test crystals an s electron was worth about −19 mm/s of shift, and a p electron +1."]}, "run_times": {"this_property": ["r²SCAN single point with electric field gradients (16 atoms, 432 k-points): 17 s on 16 vCPUs (AMD EPYC).", "r²SCAN single point with electric field gradients (16 atoms, 200 k-points): 23 s on 4 vCPUs (AMD EPYC).", "r²SCAN single point (16 atoms, 200 k-points): 39 s on 4 vCPUs (AMD EPYC).", "Together these used 8.7 vCPU-minutes."]}}